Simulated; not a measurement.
{"formula": "BaZnMo2O8", "space_group": "P-3m1", "property": "relaxed structure and formation energy", "method": {"name": "r²SCAN", "program": "dft", "known_error": "On oxides and halides in our tests, it missed measured formation enthalpies by 0.07 eV per atom and volumes by 1% on average. Its competing phases and elements may have used any of our builds. Put on one zero, their energies agreed within 0.13 meV per atom in nine of ten, but about one magnetic run in fifty ended in another state."}, "notes": ["A learned potential took the relaxation's first steps, and DFT finished it. No distortion of lower symmetry was looked for, except any that an order of spins or orbitals brings, so the crystal may be unstable against one.", "The hull is built from a list of measured and predicted phases of these elements, in the same method. Most of those were relaxed by a learned potential and then loosely by DFT, which in a few left the potential's cell as it was.", "In our tests the cohesive energies of 22 transition metals missed by 0.4 eV per atom on average, and a compound carries its elements' errors in proportion.", "A label such as O1 counts that element's sites, in the structure's order.", "The formation energy is relative to bcc Ba, hcp Zn, bcc Mo and O₂ molecules.", "Our list of phases has no other structure of this formula, so none was compared.", "In a wide-gap oxide of Ti, V, Nb, Ta, Mo or W, the gap in r²SCAN is typically 0 to 15% below the measured edge of absorption, by our tests."], "structure": {"cell": {"a": 5.728, "c": 7.118}, "sites": [["Ba", "1a", 0, 0, 0], ["Zn", "1b", 0, 0, 0.5], ["Mo", "2d", "1/3", "2/3", 0.2471], ["O", "2d", "1/3", "2/3", 0.0014], ["O", "6i", 0.1626, 0.8374, 0.3195]], "relaxed_in": "r²SCAN", "before_relaxation": {"source": "a calculated one from the Alexandria database", "space_group": "P-3m1", "cell": {"a": 5.822, "c": 7.254}, "sites": [["Ba", "1a", 0, 0, 0], ["Zn", "1b", 0, 0, 0.5], ["Mo", "2d", "1/3", "2/3", 0.248], ["O", "2d", "1/3", "2/3", 0.0031], ["O", "6i", 0.162, 0.838, 0.3187]]}}, "values": {"formation_energy_eV_per_atom": -2.339, "energy_above_hull_meV_per_atom": 33, "cohesive_energy_eV_per_atom": 5.46, "band_gap_eV": 4.55, "gap_is_direct": false, "least_direct_gap_eV": 4.57, "density_g_per_cm3": 4.29, "volume_Å3_per_atom": 16.86, "magnetic_order": "none", "dimensions_of_bonding": 3, "is_polar": false, "nearest_neighbours_Å": {"Mo–O": 1.75, "Zn–O": 2.06, "Ba–O": 2.79}, "neighbours": {"Ba": "12 O (6 at 2.79 and 6 at 3.31 Å)", "Zn": "6 O at 2.06 Å [ZnO₆ octahedron, angles 85 to 95°]", "Mo": "4 O (1 at 1.75 and 3 at 1.77 Å) [MoO₄ tetrahedron]", "O1": "1 Mo at 1.75 Å and 3 Ba at 3.31 Å", "O2": "1 Mo at 1.77 Å, 1 Zn at 2.06 Å (Mo–O–Zn 158°) and 1 Ba at 2.79 Å"}, "shortest_distances_of_other_pairs_Å": {"Ba–Zn": 3.56, "Ba–Mo": 3.75, "Zn–Mo": 3.77}, "lowest_mixture_of_other_formulas": [{"formula": "BaMoO4", "space_group": "I4_1/a", "share_of_atoms": 0.5, "formation_energy_eV_per_atom": -2.761, "structure_is_from": "the Materials Project"}, {"formula": "ZnMoO4", "space_group": "P2/c", "share_of_atoms": 0.5, "formation_energy_eV_per_atom": -1.983, "structure_is_from": "the Materials Project"}], "energy_above_that_mixture_meV_per_atom": 33}, "notes_on_the_results": {"notes": ["Through its 12 O, Ba shares faces with 2 Zn, and edges with 6 Ba and 6 Mo. Through its 6 O, Zn shares faces with 2 Ba, and corners with 6 Mo. Through its 4 O, Mo shares edges with 3 Ba, and corners with 3 Zn.", "The ZnMoO₄ in the mixture lies 2 meV per atom below a measured form, which is in space group P-1 (COD 1528282).", "No moments survive from a start with parallel spins.", "The band gap is indirect, from L to a point near k = (0, 0.44, 0.26). At their nearest, the two edges' k-points lie 0.23 Å⁻¹ apart. The least direct gap lies at L. Here k is in the reciprocal axes of the conventional cell."]}, "run_times": {"relaxation_and_ground_state": ["The learned potential PET-MAD, first guess at the structure, which DFT may not use (12 atoms): 8 s on 4 vCPUs (Intel Xeon).", "r²SCAN single point, 2 runs (12 atoms): 13 s (4×4×4 k-mesh, spin-polarised) and 14 s (243 k-points) on 4 vCPUs (AMD EPYC).", "r²SCAN relaxation (12 atoms, 4×4×4 k-mesh, 5 steps): 11 s on 4 vCPUs (AMD EPYC).", "r²SCAN single point with band energies, 3 runs (12 atoms, 4×4×4 k-mesh): from 10 s (bands at 19 k-points) to 12 s (bands at 40 k-points) on 4 vCPUs (AMD EPYC), summing to 32 s.", "Together these used 5.2 vCPU-minutes."]}}